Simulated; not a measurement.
{"material": "In(101) on Mo₅Si₃(101) (W₅Si₃ structure)", "family": "metal films on silicides and a germanide", "design": {"metal": "In(101)", "substrate": "Mo5Si3(101)"}, "interface": "In(101) on Mo₅Si₃(101) (W₅Si₃ structure)", "metal_structure": "body-centred tetragonal", "model": "A clean film on a clean face, at 0 K. It is strained to a common cell with at least six of its atoms to a layer, and never to a smaller one or a multiple of that, even where the two lattices match, so it usually meets the face at many different sites. The work of adhesion is the work to part them, or twice the metal's surface energy if that is less. The contact angle follows from it by the Young–Dupré equation.", "method": "r²SCAN+rVV10 with PAW at 450 eV, in the DFT code. The learned potential PET-MAD searched for the face's reconstruction and the film's placing, and DFT relaxed the lowest that it found, with the ceramic's lower half held and the film's outer layers rigid. There is no dipole correction. Each material's crystal and surface energy, and an insulator's band edges, were calculated once beforehand, and aren't among this design's timed runs.", "check_against_measurements": {"summary": "No measurement of wetting was found for these crystals, so the values are unchecked. On insulating oxides and halides, the same method's changes were 0.73 J/m² off, against 0.84 for predicting none.", "properties": {}}, "known_limit": "The work to part is the strained film's, while the metal's surface energy is the unstrained one. The contact angle, the cap on the work of adhesion and any interface energy therefore mix the two, and may be biased where the strain changes the film's area by over 5%, as it does in this cell. The size of that bias wasn't calculated.", "work_of_adhesion_J_per_m2": 1.03, "work_to_part_J_per_m2": 2.36, "work_to_part_before_sides_relax_J_per_m2": 2.69, "work_to_part_by_PET_MAD_J_per_m2": 1.97, "given_back_as_sides_relax_J_per_m2": {"film": 0.12, "ceramic": 0.21}, "contact_angle_degrees": 0, "metal_surface_energy_J_per_m2": 0.52, "ceramic_surface_energy_mean_of_both_faces_J_per_m2": 2.74, "first_layer_above_highest_ceramic_atom_angstrom": 1.86, "first_layer_to_nearest_ceramic_atom": {"In–Mo": {"least_angstrom": 2.82, "mean_angstrom": 2.96, "film_atoms": 12, "film_atoms_near_the_least": 11, "near_means_within_angstrom": 0.35}, "In–Si": {"least_angstrom": 2.74, "mean_angstrom": 3.13, "film_atoms": 12, "film_atoms_near_the_least": 7, "near_means_within_angstrom": 0.35}}, "in_the_top_angstrom_of_a_cell_of_the_bare_face": "4 Mo and 3 Si", "area_angstrom2": 103.9, "film_principal_strains": [-0.0238, -0.0662], "angle_as_laid_between_film_shortest_in_plane_bond_and_face_shortest_repeat_degrees": 11.0, "k_mesh": [3, 3, 1], "crystals": ["Mo₅Si₃ is indexed in I4/mcm, with a = 9.626 Å, c = 4.884 Å, as DFT relaxed it. It started from the Crystallography Open Database's entry 1537674, which PET-MAD relaxed first."], "structure_relaxed_by_PET_MAD": {"cell_angstrom": [[6.407, 7.184, 0.0], [-8.056, 7.184, 0.0], [0.0, 0.0, 29.268]], "elements": ["Mo", "Mo", "Si", "Si", "Mo", "Mo", "Mo", "Mo", "Si", "Si", "Mo", "Mo", "Si", "Si", "Mo", "Mo", "Mo", "Mo", "Si", "Si", "Mo", "Mo", "Mo", "Mo", "Si", "Si", "Mo", "Mo", "Si", "Si", "Mo", "Mo", "Mo", "Mo", "Si", "Si", "Mo", "Mo", "Mo", "Mo", "Si", "Si", "Mo", "Mo", "Si", "Si", "Mo", "Mo", "Mo", "Mo", "Si", "Si", "Mo", "Mo", "Mo", "Mo", "Si", "Si", "Mo", "Mo", "Si", "Si", "Mo", "Mo", "In", "In", "In", "In", "In", "In", "In", "In", "In", "In", "In", "In", "In", "In", "In", "In", "In", "In", "In", "In", "In", "In", "In", "In", "In", "In", "In", "In", "In", "In", "In", "In", "In", "In", "In", "In", "In", "In", "In", "In", "In", "In", "In", "In", "In", "In", "In", "In"], "positions_angstrom": [[0.215, 2.797, 5.5], [-0.61, 9.981, 5.5], [3.582, 5.387, 5.701], [-3.649, 5.387, 5.701], [5.658, 6.907, 6.023], [-1.574, 6.907, 6.023], [1.06, 5.315, 5.846], [0.235, 12.499, 5.846], [-2.97, 9.068, 5.702], [4.262, 9.068, 5.702], [-5.254, 10.18, 6.24], [1.978, 10.18, 6.24], [-6.472, 7.928, 6.118], [0.76, 7.928, 6.118], [-2.393, 11.458, 6.687], [-1.568, 4.274, 6.687], [-4.236, 7.41, 7.247], [2.996, 7.41, 7.247], [0.738, 3.684, 7.829], [-0.086, 10.868, 7.829], [-1.333, 8.668, 7.934], [-0.509, 1.484, 7.934], [0.332, 6.184, 8.036], [-6.899, 6.184, 8.036], [-3.673, 9.754, 8.097], [-2.848, 2.569, 8.097], [2.993, 4.809, 8.265], [-4.238, 4.809, 8.265], [4.981, 6.298, 8.513], [-2.25, 6.298, 8.513], [-6.049, 8.956, 8.852], [1.182, 8.956, 8.852], [-2.176, 11.299, 9.511], [-1.365, 4.11, 9.484], [2.095, 6.805, 9.922], [-5.166, 6.794, 9.926], [-3.138, 8.297, 10.102], [4.09, 8.324, 10.128], [-0.476, 6.943, 10.286], [-1.331, 14.135, 10.339], [-4.521, 10.494, 10.288], [2.677, 10.481, 10.312], [1.211, 4.419, 10.369], [0.358, 11.608, 10.4], [-0.096, 2.255, 10.668], [-0.912, 9.431, 10.681], [4.066, 5.688, 11.046], [-3.184, 5.69, 11.022], [-5.856, 8.855, 11.666], [1.326, 8.845, 11.737], [-1.737, 12.31, 12.04], [-0.901, 5.074, 11.89], [-2.962, 10.095, 12.266], [-2.205, 2.938, 12.325], [-1.325, 7.604, 12.542], [-0.492, 0.545, 12.62], [2.85, 4.021, 12.586], [-4.494, 4.082, 12.562], [1.37, 6.066, 12.494], [-5.858, 6.181, 12.546], [-3.813, 7.642, 12.568], [3.393, 7.656, 12.56], [0.457, 3.299, 13.031], [-0.478, 10.41, 13.145], [2.729, 10.068, 14.97], [1.934, 13.07, 15.134], [-1.283, 13.141, 14.787], [5.535, 9.311, 15.245], [5.036, 12.531, 14.526], [4.058, 15.602, 15.054], [0.32, 15.692, 14.484], [7.984, 11.843, 15.298], [7.077, 15.117, 14.563], [-0.121, 10.695, 15.991], [2.953, 18.238, 15.009], [3.821, 6.789, 15.203], [1.669, 12.795, 18.182], [0.885, 15.902, 17.356], [5.961, 9.259, 18.234], [4.881, 12.204, 17.604], [3.76, 15.071, 18.072], [3.076, 18.196, 18.103], [8.014, 11.614, 18.294], [7.092, 14.44, 17.45], [6.073, 17.017, 18.644], [-1.301, 13.442, 17.899], [10.104, 14.093, 18.269], [2.84, 9.887, 18.121], [1.526, 10.36, 21.068], [0.58, 13.354, 21.068], [5.554, 6.768, 21.068], [4.608, 9.762, 21.068], [3.662, 12.755, 21.068], [2.716, 15.749, 21.068], [7.69, 9.163, 21.068], [6.743, 12.156, 21.068], [5.797, 15.15, 21.068], [4.851, 18.143, 21.068], [9.825, 11.558, 21.068], [8.879, 14.551, 21.068], [3.304, 11.134, 23.768], [2.358, 14.127, 23.768], [-0.724, 14.726, 23.768], [6.386, 10.535, 23.768], [5.439, 13.528, 23.768], [4.493, 16.522, 23.768], [1.411, 17.12, 23.768], [8.521, 12.93, 23.768], [7.575, 15.923, 23.768], [0.222, 11.732, 23.768], [3.547, 19.515, 23.768], [4.25, 8.14, 23.768]]}, "structure_relaxed_by_DFT": {"cell_angstrom": [[6.407, 7.184, 0.0], [-8.056, 7.184, 0.0], [0.0, 0.0, 29.268]], "elements": ["Mo", "Mo", "Si", "Si", "Mo", "Mo", "Mo", "Mo", "Si", "Si", "Mo", "Mo", "Si", "Si", "Mo", "Mo", "Mo", "Mo", "Si", "Si", "Mo", "Mo", "Mo", "Mo", "Si", "Si", "Mo", "Mo", "Si", "Si", "Mo", "Mo", "Mo", "Mo", "Si", "Si", "Mo", "Mo", "Mo", "Mo", "Si", "Si", "Mo", "Mo", "Si", "Si", "Mo", "Mo", "Mo", "Mo", "Si", "Si", "Mo", "Mo", "Mo", "Mo", "Si", "Si", "Mo", "Mo", "Si", "Si", "Mo", "Mo", "In", "In", "In", "In", "In", "In", "In", "In", "In", "In", "In", "In", "In", "In", "In", "In", "In", "In", "In", "In", "In", "In", "In", "In", "In", "In", "In", "In", "In", "In", "In", "In", "In", "In", "In", "In", "In", "In", "In", "In", "In", "In", "In", "In", "In", "In", "In", "In"], "positions_angstrom": [[0.215, 2.797, 5.5], [-0.61, 9.981, 5.5], [3.582, 5.387, 5.701], [-3.649, 5.387, 5.701], [5.658, 6.907, 6.023], [-1.574, 6.907, 6.023], [1.06, 5.315, 5.846], [0.235, 12.499, 5.846], [-2.97, 9.068, 5.702], [4.262, 9.068, 5.702], [-5.254, 10.18, 6.24], [1.978, 10.18, 6.24], [-6.472, 7.928, 6.118], [0.76, 7.928, 6.118], [-2.393, 11.458, 6.687], [-1.568, 4.274, 6.687], [-4.236, 7.41, 7.247], [2.996, 7.41, 7.247], [0.738, 3.684, 7.829], [-0.086, 10.868, 7.829], [-1.333, 8.668, 7.934], [-0.509, 1.484, 7.934], [0.332, 6.184, 8.036], [-6.899, 6.184, 8.036], [-3.673, 9.754, 8.097], [-2.848, 2.569, 8.097], [2.993, 4.809, 8.265], [-4.238, 4.809, 8.265], [4.981, 6.298, 8.513], [-2.25, 6.298, 8.513], [-6.049, 8.956, 8.852], [1.182, 8.956, 8.852], [-2.183, 11.295, 9.523], [-1.364, 4.104, 9.508], [2.071, 6.785, 9.877], [-5.176, 6.779, 9.888], [-3.16, 8.281, 10.098], [4.062, 8.291, 10.123], [-0.487, 6.933, 10.305], [-1.335, 14.114, 10.339], [-4.54, 10.48, 10.283], [2.663, 10.472, 10.3], [1.178, 4.38, 10.368], [0.329, 11.577, 10.401], [-0.13, 2.226, 10.658], [-0.945, 9.416, 10.701], [4.041, 5.663, 11.05], [-3.2, 5.663, 10.999], [-5.866, 8.822, 11.654], [1.33, 8.829, 11.728], [-1.745, 12.28, 12.048], [-0.914, 5.089, 11.97], [-2.984, 10.066, 12.273], [-2.216, 2.927, 12.308], [-1.327, 7.579, 12.546], [-0.488, 0.504, 12.621], [2.833, 3.988, 12.591], [-4.492, 4.074, 12.56], [1.415, 6.103, 12.414], [-5.855, 6.181, 12.494], [-3.81, 7.617, 12.584], [3.421, 7.654, 12.587], [0.442, 3.255, 12.99], [-0.459, 10.404, 13.151], [2.673, 10.032, 14.941], [1.943, 13.079, 15.112], [-1.298, 13.103, 14.76], [5.475, 9.321, 15.182], [5.004, 12.526, 14.654], [4.076, 15.661, 15.029], [0.279, 15.679, 14.52], [7.969, 11.908, 15.2], [7.07, 15.077, 14.565], [-0.102, 10.749, 15.975], [2.892, 18.239, 15.018], [3.829, 6.803, 15.222], [1.683, 12.792, 18.164], [0.801, 15.835, 17.431], [5.873, 9.257, 18.123], [4.866, 12.203, 17.786], [3.755, 15.068, 17.951], [3.038, 18.155, 18.087], [8.004, 11.578, 18.212], [7.075, 14.405, 17.434], [6.009, 16.987, 18.586], [-1.318, 13.406, 17.884], [10.102, 14.075, 18.251], [2.77, 9.868, 18.092], [1.52, 10.374, 21.024], [0.574, 13.368, 21.024], [5.548, 6.782, 21.024], [4.602, 9.776, 21.024], [3.656, 12.769, 21.024], [2.71, 15.763, 21.024], [7.684, 9.177, 21.024], [6.738, 12.17, 21.024], [5.792, 15.164, 21.024], [4.845, 18.157, 21.024], [9.82, 11.572, 21.024], [8.873, 14.565, 21.024], [3.298, 11.148, 23.724], [2.352, 14.141, 23.724], [-0.73, 14.74, 23.724], [6.38, 10.549, 23.724], [5.434, 13.542, 23.724], [4.487, 16.536, 23.724], [1.406, 17.134, 23.724], [8.515, 12.944, 23.724], [7.569, 15.937, 23.724], [0.216, 11.746, 23.724], [3.541, 19.529, 23.724], [4.244, 8.154, 23.724]]}, "work_of_adhesion_is_capped": "The calculated work to part is larger than the metal's own work of cohesion, so the work of adhesion is the latter. The work to part is the interface's, and a margin of under about 0.1 J/m² doesn't settle which would break first.", "notes_on_the_results": {"warnings": ["The ceramic's top, from which the height is taken, is at its highest Mo, and 0.28 Å above the bare face's. Of the atoms in its outer 1 Å, 5 of 8 Mo have risen by 0.12 to 0.28 Å and 3 of 6 Si have sunk by 0.11 to 0.28 Å. The rest have kept their heights within 0.1 Å."]}, "run_times": ["search of a film's placings with PET-MAD (112 atoms): 116 s on 16 vCPUs (AMD EPYC).", "r²SCAN+rVV10 relaxation of a slab, 5 runs (48 to 112 atoms): 39 to 281 s each on 16 vCPUs (AMD EPYC, Intel Xeon)."]}